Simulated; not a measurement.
{"material": "amorphous Sc₁O₁.₀₉N₀.₂₇ on SiGe", "family": "amorphous insulators on silicon, germanium and other cubic channels", "design": {"channel": "SiGe", "host": "Sc", "guest": null, "share": 0.3, "nitrogen": 0.2}, "what": "band alignment of amorphous Sc₁O₁.₀₉N₀.₂₇ and SiGe(001), as the mean of 9 stacks", "method": "A stack is periodic, with two abrupt interfaces on SiGe(001), and has no native oxide, interlayer or hydrogen. No fixed charge is added. The insulator has just enough extra anions to take the electrons of the faces' cut bonds. The channel is an unstrained, ordered cell of eight atoms, and not a random alloy. The insulator was melted and quenched between the faces by the learned potential PET-MAD, with every mass set to 25 u, under restraints that keep the channel whole, its back bonds free of anions, the anions apart and the film unpolarised. Then r²SCAN relaxed it for up to about eight steps at one k-point, with the channel's inner planes held, and lined up the two sides by the potentials at their atoms. The insulator's edges are medians over 6 cells of the glass alone, which PET-MAD quenched and r²SCAN relaxed. They are from PBE0 with 1/ε∞ of exact exchange, in one snapshot of PET-MAD's zero-point and 300 K vibrations. The channel's edges are HSE06's at r²SCAN's lattice, with the valence edge raised as spin–orbit coupling raises r²SCAN's. The code is our DFT code, but for the channel's lattice and spin–orbit shift and the glass's ε∞, which are VASP's. VASP is version 6.6.1, in our patched build r9 for the channel, and our patched build r10 for the permittivity. Stacks and cells of the glass are tested by their structures, with limits of our own, and those that fail are left out of the means. A stack fails if no chain of bonds leads through its insulator, if it holds a molecule of N₂, or if it partly crystallised. A cell of the glass fails for either of the last two reasons, and also counts as partly crystallised if neighbouring cations' bond-order vectors q₆ overlap by over 0.5 on average. One with a bond between two anions is also run in r²SCAN on 2×2×2 k-points, and fails unless it has a gap of at least 0.5 eV there. Any that fail several tests are counted under only one. The method's own check against measurements was made without these tests. In 1 of the 6 cells of the glass that count, the relaxation stopped with a force of over 0.1 eV/Å left. The largest is 0.11 eV/Å. PET-MAD gives forces in two ways, as the gradient of its energy and by a quicker direct prediction, which needn't agree with it. The glass alone was quenched with the gradient. The stacks, and the glasses in the method's own check against measurements, were quenched with the direct forces. On average, the middles of the stacks' films are 93% as dense as the glass. In 1 of the 9 stacks that count, the potential bends inside the channel as if that had lost electrons to the film. The optical permittivity is from r²SCAN in VASP.", "check_against_measurements": {"summary": "This method failed its check, against internal photoemission from one group on 12 channels and photoemission from seven groups on silicon. Between channels, a change in the insulator's conduction edge over the channel's valence edge was 0.68 eV off (root mean square), where 0.5 was allowed and predicting no change gives 0.70. A change of insulator was 0.69 eV off for electrons, against 0.64, and 0.87 for holes, against 0.92. Without silica, both were about twice as far off as predicting no change. Against internal photoemission, the conduction edges of insulators other than silica lay 0.5 eV too low on silicon, on average, and 0.5 eV too high on germanium. Barriers for holes were 0.7 eV too high on average, and Al₂O₃'s and HfO₂'s on silicon 0.9 to 2.3 eV too high. Nine of the alloy channels weren't compared, SiGe among them. The channel's gap, which the barrier for electrons subtracts, is unchecked, as are the density, the permittivity and the bonds.", "properties": {}}, "caveats": ["The potential feels no long-range field, and it sets where the ions near the interface end up, and so the interface's dipole. Melting eight pairs again in r²SCAN moved their mean barriers by up to 0.7 eV, and the standard errors leave that out.", "A stack has a gap if r²SCAN gives it over 0.3 eV at its one k-point. The others are averaged in, and the mean is unsound if they are the majority.", "By our own rule, a cell is partly crystallised if its cations' strongest Bragg peak is over half a perfect crystal's. Glassy ones have 0.15 to 0.4 of it, and some lie between.", "The hybrid's gaps of these glasses can miss those of real films by about 2 eV either way. Silica's is 9.9 eV against a measured 8.9 (Afanas'ev and Stesmans, 2000)."], "percent_of_stacks_with_a_gap": 66.667, "channel_gap_ev": 0.881, "values": {"electron_barrier_ev": 1.745, "hole_barrier_ev": 1.676, "insulator_gap_ev": 4.302, "density_g_cm3": 3.675, "optical_permittivity": 4.837}, "standard_errors_of_sampling": {"electron_barrier_ev": 0.135, "hole_barrier_ev": 0.136, "insulator_gap_ev": 0.068, "density_g_cm3": 0.021, "optical_permittivity": 0.045}, "standard_deviation_between_stacks_ev": 0.359, "with_the_glass_edges_from": {"r2scan": {"electron_barrier_ev": 1.241, "hole_barrier_ev": 1.082}, "hse06": {"electron_barrier_ev": 1.723, "hole_barrier_ev": 1.562}, "dielectric_dependent_pbe0_at_rest": {"electron_barrier_ev": 1.91, "hole_barrier_ev": 1.75}}, "tests_of_the_structures": {"stacks": {"calculated": 10, "passed": 9, "partly_crystallised": 1}, "cells_of_the_glass": {"calculated": 6, "passed": 6}}, "definitions": "The barrier for holes is the channel's valence edge less the insulator's, and that for electrons is the insulator's conduction edge less the channel's. By our own rule, the glass's valence edge passes over one filled level for every 20 anions, which in oxides usually puts it 0.2 to 0.7 eV under the highest, and with nitrogen can put it further. Its conduction edge passes over up to as many empty levels that are spread over fewer than ten atoms.", "run_times": ["r²SCAN and HSE06 on the channel's crystal in our DFT code (8 atoms): 40 s on 16 vCPUs (AMD EPYC).", "melt and quench of the insulator on the channel with PET-MAD, 10 runs (230 atoms): 503 to 1,784 s each on 16 vCPUs (AMD EPYC, Intel Xeon).", "r²SCAN relaxation of the stack in our DFT code, 10 runs (230 atoms): 162 to 500 s each on 16 vCPUs (AMD EPYC, Intel Xeon).", "melt, quench and vibrations of the glass with PET-MAD, on its energy's gradient, 6 runs (111 atoms): 4,230 to 4,331 s each on 4 vCPUs (AMD EPYC).", "r²SCAN relaxation of the glass in our DFT code, 6 runs (111 atoms): 90 to 473 s each on 16 vCPUs (AMD EPYC).", "levels of the glass in our DFT code, once with HSE06 and twice with dielectric-dependent PBE0, 6 runs (111 atoms): 248 to 349 s each on 16 vCPUs (AMD EPYC, Intel Xeon)."]}